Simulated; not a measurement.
{"formula": "CaLaPd5Si2", "space_group": "P4/mmm", "property": "plasma frequency and Fermi velocity", "method": {"name": "r²SCAN", "program": "The DFT code and BoltzTraP2 26.3.1", "known_error": "In our tests on 28 metals, its plasma frequencies missed the measured ones by 13% in the median and were mostly too high, most of all in the magnets Fe and FeSn, at 1.7 and 2.6 times the measured."}, "notes": ["BoltzTraP2 interpolated the bands from 2040 irreducible k-points. The sums over the Fermi surface are at 300 K, without spin–orbit coupling. The plasma frequency is Drude's, unscreened. All electrons are taken to have one mean free path λ, which isn't calculated. Correlations that make electrons heavier are left out."], "values": {"plasma_frequency_eV": 3.96, "rms_fermi_velocity_1e5_m_per_s": 5.11, "resistivity_times_mean_free_path_1e-16_ohm_m2": 17.4, "lowest_plasma_frequency_eV": 3.44, "highest_plasma_frequency_eV": 4.19, "resistivity_times_mean_free_path_along_best_axis_1e-16_ohm_m2": 15.4, "resistivity_times_mean_free_path_along_worst_axis_1e-16_ohm_m2": 23.7}, "structure": {"cell": {"a": 4.235, "c": 9.014}, "sites": [["Ca", "1a", 0, 0, 0], ["La", "1b", 0, 0, 0.5], ["Pd", "1d", 0.5, 0.5, 0.5], ["Pd", "4i", 0, 0.5, 0.2624], ["Si", "2h", 0.5, 0.5, 0.1339]], "relaxed_in": "r²SCAN", "starting_structure": "a calculated one from the Alexandria database"}, "ground_state": {"method": "r²SCAN", "program": "dft", "energy_above_hull_meV_per_atom": 36, "magnetic_order": "none"}, "notes_on_the_results": {"notes": ["The plasma frequency is 4.19 eV in the ab plane and 3.44 along c, with a root mean square of 3.96. On their own k-mesh, these sums have 0.41 states per eV and atom at the Fermi level.", "The resistivity times λ is 15.4 × 10⁻¹⁶ Ω m² in the ab plane and 23.7 along c, with a harmonic mean of 17.4."]}, "run_times": {"this_property": ["r²SCAN single point with band energies, 2 runs (9 atoms, 294 k-points): 13 s (bands at 60 k-points) and 17 s (bands at 126 k-points) on 4 vCPUs (AMD EPYC).", "r²SCAN single point with band energies, 8 runs (9 atoms, 294 k-points): from 8 s (bands at 312 k-points) to 20 s (bands at 1,020 k-points) on 16 vCPUs (AMD EPYC), summing to 1.7 min.", "BoltzTraP2, band interpolation and Boltzmann transport, 5 runs (9 atoms, 5 bands): from 5 s (60 irreducible k-points) to 27 s (2,040 irreducible k-points) on 4 vCPUs (Intel Xeon), summing to 51 s.", "Together these used 33 vCPU-minutes."]}}